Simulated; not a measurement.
{"formula": "ScRhAu2", "space_group": "I-4m2", "property": "relaxed structure and formation energy", "method": {"name": "r²SCAN", "program": "our DFT code", "known_error": "On alloys and other crystals with few anions or none in our tests, it missed measured formation enthalpies by 0.05 eV per atom and volumes by 1.5% on average. Its competing phases and elements may have used any of our builds. Put on one zero, their energies agreed within 0.13 meV per atom in nine of ten, but about one magnetic run in fifty ended in another state."}, "notes": ["A learned potential took the relaxation's first steps, and DFT finished it. No distortion of lower symmetry was looked for, except any that an order of spins or orbitals brings, so the crystal may be unstable against one.", "The values with spin–orbit coupling rest on a further run, with no atom moved. All the others leave it out. In our tests on six compounds, our DFT code and VASP differed by 0.01 eV per atom on average in the coupling's effect on the formation energy.", "The hull is built from a list of measured and predicted phases of these elements, in the same method. Most of those were relaxed by a learned potential and then loosely by DFT, which in a few left the potential's cell as it was.", "In our tests the cohesive energies of 22 transition metals missed by 0.4 eV per atom on average, and a compound carries its elements' errors in proportion.", "The states at the Fermi level are averaged over about 0.1 eV.", "A label such as Au1 counts that element's sites, in the structure's order.", "The formation energy is relative to hcp Sc (ferromagnetic in r²SCAN, unlike the real metal; the moments lower that metal by about 40 meV per Sc atom), fcc Rh and fcc Au."], "caution": "Some of these results are doubtful; see the notes after them.", "values": {"formation_energy_eV_per_atom": -0.67, "energy_above_hull_meV_per_atom": 55, "cohesive_energy_eV_per_atom": 4.75, "band_gap_eV": 0.0, "states_at_fermi_level_per_eV_per_atom": 0.41, "unenhanced_sommerfeld_coefficient_mJ_per_K2_per_mol_of_atoms": 0.97, "density_g_per_cm3": 13.44, "volume_Å3_per_atom": 16.73, "magnetic_order": "none", "formation_energy_with_spin_orbit_eV_per_atom": -0.688, "band_gap_with_spin_orbit_eV": 0.0, "states_at_fermi_level_with_spin_orbit_per_eV_per_atom": 0.41, "dimensions_of_bonding": 3, "is_polar": false, "nearest_neighbours_Å": {"Rh–Au": 2.87, "Sc–Au": 2.87, "Sc–Rh": 2.87}, "neighbours": {"Sc": "4 Rh at 2.87 Å and 8 Au (4 at 2.87 and 4 at 2.88 Å) [cuboctahedron]", "Rh": "4 Sc at 2.87 Å and 8 Au (4 at 2.87 and 4 at 2.88 Å) [cuboctahedron]", "Au1": "4 Rh at 2.87 Å, 4 Au at 2.87 Å and 4 Sc at 2.88 Å [cuboctahedron]", "Au2": "4 Sc at 2.87 Å, 4 Au at 2.87 Å and 4 Rh at 2.88 Å [cuboctahedron]"}, "lowest_mixture_of_other_formulas": [{"formula": "Sc2Rh3Au3", "space_group": "Pmmm", "share_of_atoms": 0.667, "formation_energy_eV_per_atom": -0.706, "structure_is_from": "Alexandria"}, {"formula": "ScAu4", "space_group": "I4/m", "share_of_atoms": 0.208, "formation_energy_eV_per_atom": -0.582, "structure_is_from": "the Materials Project"}, {"formula": "ScAu2", "space_group": "I4/mmm", "share_of_atoms": 0.125, "formation_energy_eV_per_atom": -0.874, "structure_is_from": "the Materials Project"}], "energy_above_that_mixture_meV_per_atom": 31}, "structure": {"cell": {"a": 4.076, "c": 8.055}, "sites": [["Sc", "2a", 0, 0, 0], ["Rh", "2c", 0, 0.5, 0.25], ["Au", "2b", 0, 0, 0.5], ["Au", "2d", 0, 0.5, 0.75]], "relaxed_in": "r²SCAN", "before_relaxation": {"source": "a calculated one from the Alexandria database", "space_group": "I-4m2", "cell": {"a": 4.116, "c": 8.114}, "sites": [["Sc", "2a", 0, 0, 0], ["Rh", "2c", 0, 0.5, 0.25], ["Au", "2b", 0, 0, 0.5], ["Au", "2d", 0, 0.5, 0.75]]}}, "notes_on_the_results": {"notes": ["The crystal lies 55 meV per atom above another structure of this formula, one from OQMD in space group P4/mmm. That structure has a formation energy of −0.724 eV per atom and 16.5 Å³ per atom, and is listed with 4 atoms in its primitive cell. On its own mesh of k-points, that structure's gap is zero in r²SCAN.", "No lower state came from starting with parallel or opposed spins."]}, "run_times": {"relaxation_and_ground_state": ["The learned potential PET-MAD, first guess at the structure, which DFT may not use (4 atoms): 9 s on 4 vCPUs (AMD EPYC).", "Our DFT code, r²SCAN single point, 8 runs: from 7 s (4 atoms, 128 k-points, spin-polarised) to 41 s (8 atoms, 216 k-points, spin-polarised, light settings) on 4 vCPUs (Intel Xeon), summing to 2.1 min.", "Our DFT code, r²SCAN single point (8 atoms, 288 k-points, spin-polarised, light settings): 13 s on 16 vCPUs (Intel Xeon).", "Our DFT code, r²SCAN relaxation (4 atoms, 600 k-points, 4 steps): 15 s on 4 vCPUs (Intel Xeon).", "Our DFT code, r²SCAN relaxation (4 atoms, 3,456 k-points, 4 steps): 12 s on 16 vCPUs (Intel Xeon).", "Our DFT code, r²SCAN single point with band energies (4 atoms, 800 k-points, bands at 278 k-points): 26 s on 4 vCPUs (Intel Xeon).", "Our DFT code, r²SCAN single point with density of states (4 atoms, 2,025 k-points): 27 s on 4 vCPUs (Intel Xeon).", "Our DFT code, r²SCAN+SOC single point with density of states (4 atoms, 2,025 k-points): 26 s on 16 vCPUs (Intel Xeon).", "Together these used 27 vCPU-minutes."]}}